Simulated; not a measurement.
{"formula": "TiV4", "space_group": "P4_2/mnm", "property": "magnetic ground state among collinear orders", "method": {"name": "r²SCAN", "program": "dft", "known_error": "On metals of V to Ni other than oxides and halides in our tests, it told rightly whether a magnet has a net moment or is an antiferromagnet in 82 of 96, made strong magnets' net moments 14% too large on average, and gave moments to 13 of 22 that have no magnetic order. Its competing phases and elements may have used any of our builds. Put on one zero, their energies agreed within 0.13 meV per atom in nine of ten, but about one magnetic run in fifty ended in another state."}, "notes": ["The moments are spins alone, and a site's is that within a sphere whose radius is about 0.4 of its atom's shortest bond.", "A label such as Ti1 counts that element's sites, in the structure's order.", "Plain r²SCAN's moments in the antiferromagnetic metals that we tested were about right where the measured ones are large, but 1 to 2 μB too high where those are about 2 μB or less. Plain r²SCAN also gives moments, small or large, to many metals that have no magnetic order."], "caution": "Some of these results are doubtful; see the notes after them.", "values": {"magnetic_order": "antiferromagnetic", "kind_of_order_is_decided_in_this_method": true, "net_moment_μB_per_formula_unit": 0.0, "site_moments_μB": {"Ti1": [0.07, -0.07], "Ti2": [0.11, -0.11], "V1": [0.19, -0.19], "V2": [0.76, -0.76], "V3": [0.07, -0.07]}, "list_of_orders": [{"order": "the ground state's order (spins opposed in none of the V2–V2 pairs at 2.42 Å, all of the V1–V2 pairs at 2.56 Å, none at 2.61 Å and all of the V2–V2 pairs at 2.93 Å)", "energy_meV_per_magnetic_atom": -10.4}, {"order": "spins opposed in none of the V2–V2 pairs at 2.42 Å and all at 2.93 Å (0.7 μB on only half of the V)", "energy_meV_per_magnetic_atom": -8.9}, {"order": "spins opposed in all of the V2–V2 pairs at 2.42 Å, half of the V1–V2 pairs at 2.56 Å, all at 2.61 Å and half of the V2–V2 pairs at 2.93 Å", "energy_meV_per_magnetic_atom": -7.1}, {"order": "no moments", "energy_meV_per_magnetic_atom": 0}]}, "structure": {"cell": {"a": 9.477, "c": 4.762}, "sites": [["Ti", "2a", 0, 0, 0], ["Ti", "4f", 0.3903, 0.3903, 0], ["V", "8i", 0.0681, 0.7333, 0], ["V", "8i", 0.1248, 0.4675, 0], ["V", "8j", 0.1846, 0.1846, 0.25]], "relaxed_in": "r²SCAN", "starting_structure": "a calculated one from the Open Quantum Materials Database"}, "ground_state": {"method": "r²SCAN", "program": "dft", "energy_above_hull_meV_per_atom": 96}, "notes_on_the_results": {"notes": ["By their coarse meshes of k-points, the list's energies can be several meV off.", "Spins are parallel out to 2.44 Å, and opposed in all of the V2–V2 pairs at 2.94 Å. That leaves out the V atoms with smaller moments. The spins form alternating (001) layers, 2.4 Å apart.", "This is the lowest state found from 16 collinear starts. The list's distances and energies, per magnetic atom, are from rougher runs with fewer k-points, on the structure relaxed from parallel spins. With the two compared states relaxed and with the full k-points, this state lies 13.1 meV per magnetic atom below the state without moments. The atoms that count as magnetic here are 1/3 of the V."]}}